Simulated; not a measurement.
{"formula": "BaSr4U3O14", "space_group": "Cmce", "property": "lattice thermal conductivity", "of": {"temperature_K": 300}, "method": {"name": "harmonic phonons by finite displacements in r²SCAN", "program": "Our DFT code for the forces and phonopy 4.13 for the interpolation, with our own scripts for the force constants and sums", "known_error": "In our tests of r²SCAN, 11 of 136 crystals with a measured structure had an imaginary mode, and in 7 crystals whose lowest mode was at 20i to 73i cm⁻¹, VASP's lay within 9 cm⁻¹ of it."}, "notes": ["Wavevectors q are in the reciprocal axes of the conventional cell.", "The vibrations are calculated without spin–orbit coupling, which can shift them with such heavy atoms.", "The remaining notes are on the crystal's structure and ground state.", "Where empty 5f levels set the gap, that in r²SCAN can be far narrower than a hybrid functional's, and we haven't tested it against measurement.", "With spin–orbit coupling a gap in r²SCAN is usually too narrow, so it needn't be nearer the real one than the gap without."], "caution": "Some of these results are doubtful; see the notes after them.", "structure": {"cell": {"a": 11.394, "b": 11.399, "c": 11.001}, "sites": [["Ba", "4a", 0, 0, 0], ["Sr", "8e", 0.25, 0.0212, 0.25], ["Sr", "8f", 0, 0.2487, 0.2755], ["U", "4b", 0.5, 0, 0], ["U", "8c", 0.25, 0.25, 0], ["O", "8f", 0, 0.0651, 0.6632], ["O", "16g", 0.1267, 0.12, 0.4254], ["O", "16g", 0.1407, 0.1736, 0.1241], ["O", "16g", 0.1701, 0.1373, 0.8826]], "relaxed_in": "r²SCAN", "starting_structure": "a calculated one from the Materials Project"}, "values": {"conductivity_W_per_m_K": null}, "ground_state": {"method": "r²SCAN", "program": "our DFT code", "energy_above_hull_meV_per_atom": 0, "magnetic_order": "none"}, "notes_on_the_results": {"notes": ["No conductivity was calculated, since the Boltzmann equation needs every phonon to be real.", "There are imaginary modes at 2 of the 6 wavevectors that were calculated. The lowest calculated mode is 45i cm⁻¹ at the zone-boundary point q = (1, 0, 0). It has 45% of its kinetic energy on Sr, 42% on O and 13% on U. O moves furthest. So the crystal would distort at 0 K, unless zero-point motion prevents it. Heat can make such a structure stable, which harmonic phonons can't show.", "The remaining notes are on the crystal's structure and ground state.", "The ground state's band edges weren't searched for again with spin–orbit coupling, so its gap with that may be too wide."]}, "run_times": {"this_property": ["Our DFT code, r²SCAN single point, 166 runs: from 16 s (44 atoms, 32 k-points) to 3.4 min (88 atoms, 16 k-points) on 16 vCPUs, summing to 3.9 h.", "Our DFT code, r²SCAN DFPT permittivity and Born charges with their ground state (44 atoms, 32 k-points, 32-point k-mesh for the field's response in a reduced basis): 21 min on 16 vCPUs (Intel Xeon).", "phonopy, phonon spectrum and thermal properties from given force constants (44 atoms): 10 s on 4 vCPUs (AMD EPYC).", "phonopy, phonon density of states from given force constants (44 atoms): 3 s on 4 vCPUs (AMD EPYC).", "Together these used 67 vCPU-hours."]}}